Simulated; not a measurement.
{"property": "core-level binding energies and their shifts (XPS)", "surface": "θ-TaN(0001), with a full layer of NH in the places of the next N", "species": "What this step leaves on the surface.", "step": "First ligand exchange, on θ-TaN(0001), with a full layer of NH in the places of the next N: MoO₂Cl₂ binds at N–H and loses Cl as HCl", "equation": "N–H* + MoO₂Cl₂ → N–MoO₂Cl* + HCl", "notation": "A star marks what is bound to the surface.", "molecules": ["MoO₂Cl₂, dichlorodioxomolybdenum", "HCl, hydrogen chloride"], "structure_from": "r²SCAN+rVV10 in our DFT code relaxed it, after a search with a learned potential. Nothing here shows that the step occurs, and the product may have lower forms.", "series": ["Core levels after a step on several surfaces: MoO₂Cl₂ binds at X–H and loses Cl as HCl, changing the surface"], "slab": "The slab was cut from the bulk crystal, with 7 atomic layers, and Ta outermost on both sides. The lowest 3 are held at the bulk's places. Here its cell has 48 Ta, 48 N, 11 H, Mo, 2 O and Cl in all, on 0.89 nm², which makes 1.12 of the added species per nm². θ-TaN has the structure of WC, and isn't the usual hexagonal phase, ε. Barrier films are mostly cubic or amorphous. The full, ordered layer is an idealised ending.", "definition": "A binding energy is the energy that takes one electron out of that atom's core shell, with the other electrons relaxed and the nuclei held, as in the main line of an X-ray photoelectron spectrum (XPS). It counts from the Fermi level. For a shift from a gas, the clean face's work function is added. A shift is this line less the other, so that a positive one is a higher binding energy. Its initial-state part is the change in the depth of the shell's Kohn–Sham level without a hole, and its final-state part is the rest, which is negative where the hole is better screened. Satellites, multiplets and vibrations are left out.", "method": "Plane-wave PAW DFT in VASP 6.6.1, in r²SCAN, RPBE and PBEsol, all on that one structure, with a cutoff of 450 eV, real-space projectors, Gaussian smearing of 0.15 eV, a shifted 3×3 mesh, and the Coulomb kernel cut off across the vacuum. The PAW files are Ta_pv, N_GW, H, Mo_sv, O and Cl_GW. Each energy is the difference of two self-consistent total energies, with and without the hole (ΔSCF). The hole is spherical and has no spin, and the rest of the core is frozen. The runs have no spin. The electron goes to the Fermi level. Our own classical correction, for a charge and its mirror image with the calculated dipole, takes out the repulsion of the hole's periodic images. Charges are Bader's, from critic2, and count the hole's own. They're only a rough guide to a shift, since a hole makes its atom's basin swell, and the border between two atoms of one element moves easily. So a species' gain of Bader electrons overstates what the hole draws from the slab, most of all where its atom is bonded to the surface. A bond here is a distance within about 0.4 Å of the sum of two covalent radii.", "scale": "The calculation gives only differences, so each functional is made to match one measured line of each element, which no shift depends on: Mo 3d5/2 at 227.9 eV from the Fermi level in molybdenum (as given by the X-Ray Data Booklet); Cl 2p3/2 at 207.39 eV in HCl gas (as given by Beach, 1985); O 1s at 539.9 eV in H2O gas (as given by Ozaki et al., 2016); N 1s at 405.52 eV in NH3 gas (as given by Jana and Herbert, 2023); Ta 4f7/2 at 21.6 eV from the Fermi level in tantalum (as given by the X-Ray Data Booklet).", "known_errors": "Our lab check was on faces of metals, clean and with atoms or small molecules. r²SCAN missed 19 measured shifts of the substrate's own top atoms by 0.07 eV on average, or 20% of their mean size (RPBE by 0.06 eV and PBEsol by 0.06 eV), and by 0.1 at most, and had the right sign in 15 of the 15 of 0.2 eV or more. It missed 34 binding energies by 0.20 eV on average, or 0.05% (RPBE by 0.26 eV and PBEsol by 0.27 eV), and by 0.7 at most. In a change of those from one species or surface to another it missed by 0.29 eV, or 23% of the changes' mean size. That met our own marks. It had no case like this one, with such a species on this sort of substrate, so these values' errors may be larger. A transition metal's own line in a compound is less sure: r²SCAN missed 6 measured shifts of Ti, Cr, Fe and Co between gases by 0.45 eV on average, or 18% (HSE06 by 0.30 eV). The scale of Mo and Ta is set in a metallic crystal, and carries over to other materials less well. On such scales r²SCAN's binding energies of gases were off from measurements by -0.1 to +0.1 eV for Sn, -1.2 to -0.3 eV for Ti, -1.1 to -0.3 eV for Cr, +0.3 to +0.4 eV for Fe and +0.2 to +0.9 eV for Co (at most 0.3%), and no other element was tested. A distance between such a line and another element's has that error too, and shifts between like compounds should be surer. On the molecules by which we chose the PAW files, r²SCAN's shifts differed on average from those of all-electron PySCF, whose whole core relaxes, by 0.17 eV for Mo (3%; 4 molecules; 0.04 eV in the final-state part alone), 0.09 eV for Cl (3%; 7 molecules; 0.03 eV in the final-state part alone), 0.03 eV for O (2%; 8 molecules; 0.05 eV in the final-state part alone), 0.04 eV for N (1%; 8 molecules; 0.02 eV in the final-state part alone) and 0.19 eV for Ta (6%; 3 molecules; 0.07 eV in the final-state part alone). In tests on Al, Cu or Ru, a line moved by 0.02 eV on average and 0.07 at most with the holes twice as far apart, at the same coverage (6 holes, in PBEsol); by 0.01 eV on average and 0.02 at most with a finer k-mesh (6 holes, in PBEsol); by 0.04 eV on average and 0.14 at most with a cutoff of 600 eV and exact projectors (6 holes, in r²SCAN). At the top of a tall species the holes' distance moved one by 0.11 eV. No thicker slab of a metal was tested. No shift of a surface species from a free molecule was checked against measurements, and such a one also has the error of the face's vacuum level. The lines are for this coverage, and include the field of the species in the other cells. In three PBEsol tests outside metals, a quarter of the coverage moved a line by 0.14 to 0.37 eV, or 14 to 27% of the species' change to the vacuum level. A line also depends on its structure: bonds 0.02 Å shorter moved one molecule's Hf 4f by 0.22 eV.", "doubts_on_the_structure": ["The program warned of the electronic state or energy of the surface after the step (unconfirmed state)."], "substrate": {"about": "Its own lines are of a hole in a supercell of 128 atoms of the bulk crystal, at the slab's calculated lattice. The scales' crystals have lattices of their own, so even a pure metal's line can differ a little from the one that sets its scale.", "doubt": "The levels in the clean slab's middle lie 0.4 eV higher than the bulk's, from the Fermi level in r²SCAN. So the slab is probably too thin, and its lines and shifts may be off by as much.", "binding_energy_eV": {"Ta 4f7/2": {"r²SCAN": 23.52, "RPBE": 23.37, "PBEsol": 23.3}, "N 1s": {"r²SCAN": 397.9, "RPBE": 398.02, "PBEsol": 398.23}}, "clean_face's_work_function_eV": {"r²SCAN": 2.96, "RPBE": 2.75, "PBEsol": 2.86}, "work_function_with_the_species_in_r²SCAN_eV": 4.85}, "lines": [{"line": "Mo 3d5/2", "atom": "Mo1", "which_is": "Mo in ClMoO2, bonded to 2 O and Cl, and to N of the surface", "atoms_like_it_with_itself": 1, "bond_lengths_ang": {"O": [1.71, 1.71], "Cl": [2.32], "surface N": [1.87]}, "height_over_the_clean_face's_outermost_heavy_atom_ang": 1.9, "binding_energy_eV": {"r²SCAN": 230.32, "RPBE": 230.1, "PBEsol": 230.04}, "shifts": [{"from": "free MoO2Cl2's Mo bonded to 2 O and 2 Cl", "eV": {"r²SCAN": -6.34, "RPBE": -6.31, "PBEsol": -6.24}, "initial-state_part_in_r²SCAN_eV": -3.07, "final-state_part_in_r²SCAN_eV": -3.27}], "in_r²SCAN": {"bader_charge_without_and_with_the_hole_e": [2.42, 2.0], "species'_gain_of_bader_electrons_with_the_hole": 1.08, "correction_for_the_hole's_images_already_included_eV": 0.0}}, {"line": "Cl 2p3/2", "atom": "Cl2", "which_is": "Cl in ClMoO2, bonded to Mo", "atoms_like_it_with_itself": 1, "bond_lengths_ang": {"Mo": [2.32]}, "hydrogen_bonds": ["accepted from N, 2.53 Å from the H", "accepted from N, 2.54 Å from the H"], "height_over_the_clean_face's_outermost_heavy_atom_ang": 3.0, "binding_energy_eV": {"r²SCAN": 199.06, "RPBE": 199.11, "PBEsol": 199.17}, "shifts": [{"from": "free MoO2Cl2's Cl bonded to Mo", "eV": {"r²SCAN": -4.53, "RPBE": -4.57, "PBEsol": -4.54}, "initial-state_part_in_r²SCAN_eV": -2.56, "final-state_part_in_r²SCAN_eV": -1.97}], "in_r²SCAN": {"bader_charge_without_and_with_the_hole_e": [-0.57, 0.03], "species'_gain_of_bader_electrons_with_the_hole": 0.61, "correction_for_the_hole's_images_already_included_eV": -0.12}}, {"line": "O 1s", "atom": "O3", "which_is": "O in ClMoO2, bonded to Mo", "atoms_like_it_with_itself": 2, "bond_lengths_ang": {"Mo": [1.71]}, "hydrogen_bonds": ["accepted from N, 2.19 Å from the H", "accepted from N, 2.27 Å from the H"], "height_over_the_clean_face's_outermost_heavy_atom_ang": 2.5, "binding_energy_eV": {"r²SCAN": 529.83, "RPBE": 529.87, "PBEsol": 530.04}, "shifts": [{"from": "free MoO2Cl2's O bonded to Mo", "eV": {"r²SCAN": -5.61, "RPBE": -5.64, "PBEsol": -5.56}, "initial-state_part_in_r²SCAN_eV": -3.03, "final-state_part_in_r²SCAN_eV": -2.58}], "in_r²SCAN": {"bader_charge_without_and_with_the_hole_e": [-0.88, -0.62], "species'_gain_of_bader_electrons_with_the_hole": 0.77, "correction_for_the_hole's_images_already_included_eV": -0.03}}, {"line": "N 1s", "atom": "N4", "which_is": "surface N bonded to 3 Ta, and to Mo of the species", "atoms_like_it_with_itself": 1, "bond_lengths_ang": {"Ta": [2.13, 2.13, 2.15], "species Mo": [1.87]}, "height_over_the_clean_face's_outermost_heavy_atom_ang": 0.1, "binding_energy_eV": {"r²SCAN": 396.54, "RPBE": 396.67, "PBEsol": 396.9}, "shifts": [{"from": "the substrate's own line", "eV": {"r²SCAN": -1.36, "RPBE": -1.35, "PBEsol": -1.32}, "initial-state_part_in_r²SCAN_eV": -1.34, "final-state_part_in_r²SCAN_eV": -0.02}], "in_r²SCAN": {"bader_charge_without_and_with_the_hole_e": [-1.45, -1.26], "correction_for_the_hole's_images_already_included_eV": -0.01}}], "agreement_of_the_functionals": {"shifts_whose_sign_they_agree_on": 4, "shifts_whose_sign_they_disagree_on": 0, "their_mean_span": "0.06 eV, or 1% of the shifts' mean size"}, "clean_face's_top_atoms'_binding_energies_in_r²SCAN_eV": ["N bonded to H and 3 Ta, 0.0 Å deep: 396.30", "N bonded to 6 Ta, 2.7 Å deep: 397.08"], "structure": {"about": "In Å, with z along the outward normal. The atoms with lines are numbered, and the rest of the species and the slab's nearest atoms follow.", "cell_ang": [[10.15, 0.0, 0.0], [-5.075, 8.79, 0.0], [0.0, 0.0, 23.0]], "atoms": ["Mo1 0.00 0.00 0.00", "Cl2 -2.07 0.01 1.03", "O3 0.84 -1.40 0.51", "N4 -0.04 0.00 -1.87", "O 0.85 1.39 0.51", "Ta -0.87 -1.47 -3.17", "Ta -0.88 1.47 -3.17", "Ta 1.67 0.00 -3.18", "H 2.47 1.54 -0.95", "H 2.47 -1.53 -0.95", "H 0.06 -2.96 -0.95", "H 0.04 2.97 -0.95", "H -2.67 -1.46 -0.94", "H -2.68 1.48 -0.95", "N -0.03 0.01 -4.65", "N -2.58 -1.47 -1.95", "N 2.51 1.48 -1.96", "N -2.60 1.48 -1.96", "N -0.03 2.97 -1.96", "N 2.52 -1.47 -1.96", "N -0.02 -2.96 -1.96", "H -5.07 0.04 -0.94"]}, "run_times": ["the ground state of a slab in VASP, in PBEsol and then RPBE and then r²SCAN (111 atoms): 3,744 s on 16 vCPUs (Intel Xeon).", "a core hole of a slab in VASP, in PBEsol and then RPBE and then r²SCAN, 4 runs (111 atoms): 1,793 to 3,741 s each on 16 vCPUs (AMD EPYC, Intel Xeon)."]}